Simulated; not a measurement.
{"formula": "Gd3YC2Te2", "space_group": "P3m1", "property": "relaxed structure and formation energy", "method": {"name": "r²SCAN", "program": "dft", "known_error": "On compounds other than oxides and halides in our tests, it missed measured formation enthalpies by 0.06 eV per atom and volumes by 1.6% on average. Its competing phases and elements may have used any of our builds. Put on one zero, their energies agreed within 0.13 meV per atom in nine of ten, but about one magnetic run in fifty ended in another state."}, "notes": ["A learned potential took the relaxation's first steps, and DFT finished it. No distortion of lower symmetry was looked for, except any that an order of spins or orbitals brings, so the crystal may be unstable against one.", "The values with spin–orbit coupling rest on a further run, with no atom moved and the spins started along c. All the others leave it out.", "The hull is built from a list of measured and predicted phases of these elements, in the same method. Most of those were relaxed by a learned potential and then loosely by DFT, which in a few left the potential's cell as it was.", "In our tests the cohesive energies of 22 transition metals missed by 0.4 eV per atom on average, and a compound carries its elements' errors in proportion.", "The states at the Fermi level are averaged over about 0.1 eV.", "A label such as Gd1 counts that element's sites, in the structure's order.", "Our list of phases has no other structure of this formula, so none was compared.", "r²SCAN can choose the wrong magnetic order in a metal."], "caution": "Some of these results are doubtful; see the notes after them.", "structure": {"cell": {"a": 3.879, "c": 14.126}, "sites": [["Gd", "1a", 0, 0, 0], ["Gd", "1a", 0, 0, 0.3135], ["Gd", "1b", "1/3", "2/3", 0.5023], ["Y", "1b", "1/3", "2/3", 0.8127], ["C", "1c", "2/3", "1/3", 0.4082], ["C", "1c", "2/3", "1/3", 0.9061], ["Te", "1a", 0, 0, 0.6594], ["Te", "1b", "1/3", "2/3", 0.1569]], "relaxed_in": "r²SCAN", "before_relaxation": {"source": "a calculated one from the Open Quantum Materials Database", "space_group": "P3m1", "cell": {"a": 3.868, "c": 14.168}, "sites": [["Gd", "1a", 0, 0, 0], ["Gd", "1a", 0, 0, 0.3132], ["Gd", "1b", "1/3", "2/3", 0.502], ["Y", "1b", "1/3", "2/3", 0.8131], ["C", "1c", "2/3", "1/3", 0.4079], ["C", "1c", "2/3", "1/3", 0.9064], ["Te", "1a", 0, 0, 0.659], ["Te", "1b", "1/3", "2/3", 0.1568]]}}, "values": {"formation_energy_eV_per_atom": -1.02, "energy_above_hull_meV_per_atom": 18, "cohesive_energy_eV_per_atom": 5.51, "band_gap_eV": 0.0, "states_at_fermi_level_per_eV_per_atom": 0.11, "unenhanced_sommerfeld_coefficient_mJ_per_K2_per_mol_of_atoms": 0.26, "density_g_per_cm3": 7.57, "volume_Å3_per_atom": 23.01, "magnetic_order": "ferrimagnetic", "kind_of_order_is_decided_in_this_method": false, "net_moment_μB_per_formula_unit": 7.05, "formation_energy_with_spin_orbit_eV_per_atom": -1.018, "band_gap_with_spin_orbit_eV": 0.0, "states_at_fermi_level_with_spin_orbit_per_eV_per_atom": 0.11, "dimensions_of_bonding": 3, "is_polar": true, "nearest_neighbours_Å": {"Gd–C": 2.6, "Y–C": 2.6, "Y–Te": 3.12, "Gd–Te": 3.15}, "neighbours": {"Gd1": "3 C at 2.60 Å, 3 Te at 3.15 Å and 3 Y at 3.47 Å [GdC₃Te₃ octahedron, angles 76 to 96°]", "Gd2 and Gd3": "3 C at 2.60 to 2.61 Å, 3 Te at 3.15 Å and 3 Gd at 3.48 Å [GdC₃Te₃ octahedron, angles 76 to 96°]", "Y": "3 C at 2.60 Å, 3 Te at 3.12 Å and 3 Gd at 3.47 Å [YC₃Te₃ octahedron, angles 77 to 97°]", "C1": "6 Gd (3 at 2.60 and 3 at 2.61 Å)", "C2": "3 Y at 2.60 Å and 3 Gd at 2.60 Å", "Te1": "3 Y at 3.12 Å and 3 Gd at 3.15 Å", "Te2": "6 Gd at 3.15 Å"}, "shortest_distances_of_other_pairs_Å": {"Y–Y": 3.88}, "lowest_mixture_of_other_formulas": [{"formula": "Gd6CTe5", "space_group": "C2/m", "share_of_atoms": 0.417, "formation_energy_eV_per_atom": -1.429, "structure_is_by_analogy": true}, {"formula": "Gd6C3Te2", "space_group": "C2/m", "share_of_atoms": 0.306, "formation_energy_eV_per_atom": -0.848, "structure_is_by_analogy": true}, {"formula": "Y3C4", "space_group": "P4/mnc", "share_of_atoms": 0.194, "formation_energy_eV_per_atom": -0.475, "structure_is_from": "the Materials Project"}, {"formula": "Y2CTe", "space_group": "P6_3/mmc", "share_of_atoms": 0.083, "formation_energy_eV_per_atom": -1.092, "structure_is_from": "OQMD"}], "energy_above_that_mixture_meV_per_atom": 18}, "notes_on_the_results": {"notes": ["Through its 3 C and 3 Te, Gd1 shares a face with 1 Gd, edges with 6 Gd and 3 Y, and corners with 6 Gd (Gd–Te–Gd 138°) and 3 Y. Through its 3 C and 3 Te, Gd2 shares a face with 1 Gd, edges with 9 Gd, and corners with 9 Gd (Gd–C/Te–Gd 138 to 180°). Through its 3 C and 3 Te, Gd3 shares a face with 1 Y, edges with 9 Gd, and corners with 3 Gd (Gd–C–Gd 180°) and 6 Y. Through its 3 C and 3 Te, Y shares a face with 1 Gd, edges with 3 Gd and 6 Y, and corners with 9 Gd.", "The formation energy is relative to ferromagnetic hcp Gd, hcp Y (ferromagnetic in r²SCAN, unlike the real metal; the moments lower that metal by about 40 meV per Y atom), graphite and trigonal Te.", "The relaxed crystal is itself among the listed phases, one from OQMD.", "The magnetic order is undecided, since the lowest states are too close to rank with confidence.", "It has no gap, as the valence and conduction bands overlap, by at least 0.66 eV.", "With spin–orbit coupling it has no gap, as the valence and conduction bands, of both spins together, overlap by at least 0.89 eV. Without it there is none, as they overlap by at least 0.66 eV. The two overlaps come from different k-points, so a change in them needn't all be the coupling's."]}, "run_times": {"relaxation_and_ground_state": ["The learned potential PET-OMat, first guess at the structure, which DFT may not use (8 atoms): 12 s on 4 vCPUs (AMD EPYC).", "r²SCAN single point, 7 runs (8 atoms, spin-polarised): from 14 s to 27 s (both of those: 225 k-points, light settings) on 4 vCPUs (Intel Xeon), summing to 2.4 min.", "r²SCAN single point, 16 runs (spin-polarised): from 16 s (16 atoms, 150 k-points, light settings) to 3.5 min (32 atoms, 72 k-points, light settings) on 16 vCPUs, summing to 13 min.", "r²SCAN relaxation (8 atoms, 300 k-points, spin-polarised, 6 steps): 28 s on 16 vCPUs (Intel Xeon).", "r²SCAN single point with band energies, 3 runs (8 atoms, 676 k-points, spin-polarised): from 23 s (bands at 21 k-points) to 50 s (bands at 521 k-points) on 16 vCPUs (Intel Xeon), summing to 1.9 min.", "r²SCAN single point with density of states (8 atoms, 144 k-points, 1,152-point k-mesh for the density of states, spin-polarised): 18 s on 16 vCPUs (Intel Xeon).", "r²SCAN+SOC single point with density of states (8 atoms, 144 k-points, 1,152-point k-mesh for the density of states): 53 s on 16 vCPUs (Intel Xeon).", "r²SCAN+SOC single point with band energies (8 atoms, 144 k-points, bands at 10 k-points): 26 s on 16 vCPUs (Intel Xeon).", "Together these used 4.7 vCPU-hours."]}}